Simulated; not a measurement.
{"formula": "KNaS", "space_group": "Pnma", "property": "point defect", "of": {"defect": "Tb on Na's site"}, "method": {"name": "HSE06 supercell at one k-point, with the atoms held where r²SCAN left them after a search in PBEsol, and corrected for its size, with the 4f electrons of Tb held in the core, as many as Tb³⁺ has", "program": "VASP 6.6.1, with our DFT code for the band gap and the permittivities, and pydefect 0.10.1 for the correction", "known_error": "This sort of defect wasn't checked systematically, but donors' levels deeper than 0.1 eV were 0.3 eV from measured ones on average, and anion vacancies' 0.5 eV; any level at which the 4f shell of Tb gains or loses an electron is missing, and so is any charge that needs one."}, "notes": ["Charges from +2 to 0 were calculated, in a supercell of 48 atoms whose images lie 11.4 Å apart. There, at one mean-value k-point, away from Γ, VASP relaxed ten defect structures with PBEsol, and then, with r²SCAN, the best at each charge that the defect held. A relaxation stops, often at its first step in the second functional, once it is predicted to gain under 4 meV more in the first or 8 meV in the second, and that gain is counted. One that runs out of steps may have up to 50 meV left. The size correction (after Kumagai and Oba) uses a static permittivity of 7.4 to 8.1 by axis.", "The 4f electrons of Tb are held in the core, so any band edge, level or trapping that they would bring is left out.", "Only the nearest neighbours are listed, so longer bonds may be left out.", "The remaining notes are on the crystal's structure and ground state.", "The gap in r²SCAN is typically 20 to 30% too narrow, by our tests."], "caution": "Some of these results are doubtful; see the notes after them.", "structure": {"cell": {"a": 7.783, "b": 4.632, "c": 8.297}, "sites": [["K", "4c", 0.0121, 0.25, 0.1845], ["Na", "4c", 0.146, 0.25, 0.5757], ["S", "4c", 0.282, 0.25, 0.8953]], "relaxed_in": "r²SCAN", "starting_structure": "a calculated one from the Materials Project"}, "values": {"host_band_gap_eV": 3.62, "stable_charges": null, "transition_levels": [{"charges": "+2/+1", "above_valence_band_eV": null, "below_conduction_band_eV": null}, {"charges": "+1/0", "above_valence_band_eV": null, "below_conduction_band_eV": null}]}, "ground_state": {"method": "r²SCAN", "program": "our DFT code", "energy_above_hull_meV_per_atom": 0, "magnetic_order": "none"}, "notes_on_the_results": {"notes": ["VASP then ran HSE06 on two of the defect's structures and on the perfect cell, with the atoms held. Those are the states that were stable in r²SCAN or might become so, and the hybrid hasn't tested any other charge. The valence-band top is the perfect cell's highest level, moved by r²SCAN's step from its k-point to the true top, and the gap of 3.6 eV is HSE06's by our DFT code.", "As the Fermi level rises through the gap, the defect's charge seems to go from +2 to +1, then 0. (+2/+1) isn't settled: at a charge of +1, the study in r²SCAN, with self-interaction taken out, traps its electron, and the hybrid binds it less than that study does, and by under 0.6 eV if at all, on a structure from that study. (+1/0) isn't settled: at a charge of +1, the study in r²SCAN, with self-interaction taken out, traps its electron, and the hybrid binds it less than that study does, and by under 0.6 eV if at all, on a structure from that study. It isn't known whether the defect can turn negative.", "Counting from the valence-band top, the study from r²SCAN's energies, in the same gap, has (+2/+1) at 2.66 eV; (+1/0) not settled. That study's energy at a charge of +1 isn't plain r²SCAN's, whose self-interaction tends to spread a carrier. The trapped electron's energy is taken from its orbital, as calculated in the same structure without that carrier.", "At a charge of +2, it has 4 S at 2.63 to 2.66 Å, where Na had 4 S at 2.81 to 2.86 Å and 3 K at 3.29 to 3.41 Å (of which 3 K are now 3.51 to 3.65 Å away).", "With self-interaction taken out, the study in r²SCAN traps an electron 0.96 eV from the conduction-band bottom, at a charge of +1. Methods can differ by half an eV or more on such a carrier, even on one structure.", "These further numbers aren't settled. A state at a charge of +1 isn't counted, since a carrier is bound less than in r²SCAN with its self-interaction taken out. If it is counted, then by HSE06's own states, at +2 and +1, (+2/+1) lies 0.41 eV below the conduction-band bottom.", "HSE06 often makes so wide a gap too narrow, by a few tenths of an eV or, in the widest, by over 2 eV, so levels may lie further from one edge or both than is given, and one just inside the true gap may be missed."]}, "run_times": {"this_property": ["Our DFT code, r²SCAN single point (12 atoms, 45 k-points): 6 s on 4 vCPUs (Intel Xeon Platinum 8488C).", "Our DFT code, HSE06 single point (12 atoms, 16 k-points): 25 s on 16 vCPUs (Intel Xeon).", "Our DFT code, r²SCAN single point with band energies (12 atoms, 72 k-points, bands at 4 k-points): 12 s on 4 vCPUs (Intel Xeon).", "Our DFT code, r²SCAN DFPT Γ-point phonons, permittivity and Born charges with their ground state (12 atoms, 45 k-points, further k-points of its own for the field's response): 42 s on 4 vCPUs (AMD EPYC 9R45).", "pydefect, finite-size charge corrections, 11 runs: 2 to 4 s each on 4 vCPUs, summing to 29 s.", "Its runs, timed or not, include those on the perfect crystal, and the semilocal search for the defect's structures."]}}